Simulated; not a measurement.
{"formula": "Mg4Te3S", "space_group": "Pmm2", "property": "dielectric response", "method": {"name": "r²SCAN perturbation theory for the field, and r²SCAN+rVV10 finite displacements for the vibrations, at 0 K", "program": "dft", "known_error": "In our tests against measurements, in r²SCAN, electronic permittivities of main-group and closed-shell compounds were typically 4% too high (65 crystals), and static ones under 20 were 4% off (85, mostly measured at room temperature)."}, "notes": ["The indices and the reflectance, at normal incidence, hold well below the gap and above the vibrations, and the polarisability is by Clausius and Mossotti's relation. A single permittivity is a mean over directions, and the single index and the reflectance follow from the mean electronic permittivity. The principal indices are listed lowest first, and the birefringence is their spread.", "Tensors have x along a and y in the plane of a and b, and a Born tensor is that of the atom at its site's listed position, with a row for each direction of the field. An element's sites are numbered in the structure's order.", "The listed frequencies are harmonic, at Γ and transverse, with each degenerate set given once. Stability away from Γ wasn't calculated.", "The static permittivity is for a cell that keeps its shape, so it leaves out any part from a piezoelectric strain.", "The values leave out spin–orbit coupling.", "The remaining notes are on the crystal's structure and ground state.", "The gap in r²SCAN+rVV10 is typically 20 to 30% too narrow, by our tests."], "caution": "The crystal's structure or ground state is in some doubt; see the notes after the results.", "values": {"static_permittivity": 7.22, "electronic_permittivity": 4.78, "ionic_permittivity": 2.44, "refractive_index": 2.19, "principal_refractive_indices": [2.186, 2.186, 2.189], "birefringence": 0.003, "reflectance_below_the_gap": 0.139, "electronic_polarisability_Å3_per_formula_unit": 32.2, "static_permittivity_tensor": [[7.2, 0, 0], [0, 7.25, 0], [0, 0, 7.21]], "electronic_permittivity_tensor": [[4.78, 0, 0], [0, 4.79, 0], [0, 0, 4.78]], "born_charges_e": [{"site": "Mg1", "mean": 1.84, "tensor": [[1.86, 0, 0], [0, 1.82, 0], [0, 0, 1.83]]}, {"site": "Mg2", "mean": 2.03, "tensor": [[1.98, 0, 0], [0, 2.06, 0], [0, 0, 2.06]]}, {"site": "Mg3", "mean": 1.91, "tensor": [[1.89, 0, 0], [0, 1.96, 0.02], [0, 0.1, 1.89]]}, {"site": "Te1", "mean": -1.83, "tensor": [[-1.88, 0, 0], [0, -1.88, 0], [0, 0, -1.74]]}, {"site": "Te2", "mean": -1.82, "tensor": [[-1.76, 0, 0], [0, -1.8, -0.06], [0, 0.05, -1.9]]}, {"site": "S", "mean": -2.21, "tensor": [[-2.21, 0, 0], [0, -2.3, 0], [0, 0, -2.13]]}], "infrared_active_frequencies_cm-1": [49, 63, 79, 84, 93, 114, 155, 175, 236, 240, 242, 244, 249, 272, 273, 284, 284, 314, 325], "permittivity_that_each_adds": [0.0, 0.0, 0.0, 0.01, 0.01, 0.0, 0.04, 0.01, 0.07, 0.07, 0.44, 0.28, 0.35, 0.06, 0.22, 0.2, 0.37, 0.1, 0.19], "other_optical_frequencies_cm-1": [48, 249], "highest_polar_longitudinal_frequency_cm-1": 356}, "structure": {"cell": {"a": 4.413, "b": 8.891, "c": 6.171}, "sites": [["Mg", "1a", 0, 0, 0], ["Mg", "1b", 0, 0.5, 0.0623], ["Mg", "2h", 0.5, 0.2737, 0.4969], ["Te", "1c", 0.5, 0, 0.2703], ["Te", "2g", 0, 0.2645, 0.7666], ["S", "1d", 0.5, 0.5, 0.2635]], "relaxed_in": "r²SCAN+rVV10", "starting_structure": "a calculated one from the Materials Project"}, "ground_state": {"method": "r²SCAN+rVV10", "program": "dft", "energy_above_hull_meV_per_atom": 44, "magnetic_order": "none"}, "notes_on_the_results": {"notes": ["Of the 2.44 that the ions add to the mean permittivity, 0.44 comes from the vibration at 242 cm⁻¹ (kinetic energy 86% Mg and 14% Te), 0.37 from that at 284 cm⁻¹ (50% Mg and 50% S) and 0.35 from that at 249 cm⁻¹ (84% Mg and 15% Te). The polar vibrations' mean frequency, weighted by what each adds and taken over inverse squares, is 263 cm⁻¹. That leaves out those under 236 cm⁻¹, which together add only 0.08.", "The lowest optical vibration's kinetic energy is 86% Te and 14% Mg, and the highest one's 54% Mg and 46% S.", "The remaining notes are on the crystal's structure and ground state.", "Another structure of this formula, one from Alexandria in space group Pmn2_1, lies 15 meV per atom below the crystal."]}, "run_times": {"this_property": ["r²SCAN+rVV10 finite-difference Γ-point phonons with their ground state (8 atoms, 72 k-points): 5 s on one H100 GPU.", "r²SCAN DFPT permittivity and Born charges with their ground state (8 atoms, 72 k-points, further k-points of its own for the field's response): 2.3 min on 4 vCPUs (Intel Xeon Platinum 8488C).", "Together these used 9.1 vCPU-minutes and 5 s of an H100."]}}